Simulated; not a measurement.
{"formula": "La6Al2GeS14", "space_group": "P3", "property": "Seebeck coefficient against doping and temperature", "of": {"carriers": "holes"}, "method": {"name": "Boltzmann equation at a constant relaxation time, on r²SCAN's bands with spin–orbit coupling", "program": "The DFT code and BoltzTraP2 26.3.1", "known_error": "In our only tests with gaps over 1 eV in r²SCAN, on three oxides and TiCoSb, whose gaps reach 2.2 eV, it fell short of all 14 measured coefficients, typically by a third. Our checks add no k-points between the lines that a note describes, so a value can occasionally be off by several times what they show, above all where many bands cross near an edge, as in a supercell."}, "notes": ["Each mass is that of one parabolic band with as many holes and the same conductivity or Seebeck coefficient.", "The values without an axis are for grains of all orientations side by side.", "While one sign of carrier conducts, the coefficient depends on how the relaxation time changes with energy, and not on its length. The second set of values has scattering in proportion to the density of states, which in doped crystals missed measurements by more, nearly always falling short, and sometimes had the wrong sign.", "The highest power factor is sought among the dopings of 10¹⁷ to 10²¹ per cm³ that give the coefficient the carriers' own sign, and leave the Fermi level within 0.5 eV of the gap.", "Doping only moves the Fermi level in the static crystal's bands, which is crude at 10²¹ per cm³. Phonon drag and polarons are left out, and whether the crystal can be so doped or so heated isn't calculated.", "The remaining notes are on the crystal's structure and ground state.", "The gap in r²SCAN is typically 20 to 30% too narrow, by our tests."], "structure": {"cell": {"a": 10.289, "c": 5.936}, "sites": [["La", "3d", 0.102, 0.2993, 0], ["La", "3d", 0.4598, 0.4321, 0.5129], ["Al", "1a", 0, 0, 0.586], ["Al", "1b", "1/3", "2/3", 0.7409], ["Ge", "1c", "2/3", "1/3", 0.0893], ["S", "1a", 0, 0, 0.2146], ["S", "1c", "2/3", "1/3", 0.7216], ["S", "3d", 0.1026, 0.5805, 0.9676], ["S", "3d", 0.1825, 0.4351, 0.512], ["S", "3d", 0.231, 0.1462, 0.7311], ["S", "3d", 0.4407, 0.1857, 0.2361]], "relaxed_in": "r²SCAN", "starting_structure": "a guess, made by putting other elements into another crystal's structure, and relaxing or resizing it with learned potentials"}, "values": {"net_doping_per_cm3": [1e+18, 1e+19, 1e+20, 1e+21], "seebeck_coefficient_microvolt_per_K": {"300 K": [494, 300, 138, 44], "600 K": [616, 419, 233, 89], "900 K": [686, 488, 295, 127]}, "seebeck_coefficient_with_scattering_by_density_of_states_microvolt_per_K": {"300 K": [421, 227, 63, 0], "600 K": [527, 330, 144, 13], "900 K": [596, 399, 206, 44]}, "seebeck_coefficient_by_axis_microvolt_per_K": {"a": {"300 K": [510, 316, 152, 49], "600 K": [629, 432, 244, 98], "900 K": [697, 499, 305, 135]}, "c": {"300 K": [487, 293, 131, 41], "600 K": [610, 413, 227, 83], "900 K": [680, 482, 289, 122]}}, "conductivity_over_relaxation_time_1e18_per_ohm_m_s": {"300 K": [0.03, 0.29, 2.5, 13], "600 K": [0.02, 0.2, 1.8, 11], "900 K": [0.014, 0.14, 1.3, 9.5]}, "conductivity_over_relaxation_time_by_axis_1e18_per_ohm_m_s": {"a": {"300 K": [0.014, 0.14, 1.3, 7.4], "600 K": [0.011, 0.11, 0.99, 6.7], "900 K": [0.0078, 0.078, 0.75, 5.6]}, "c": {"300 K": [0.062, 0.6, 4.8, 25], "600 K": [0.039, 0.38, 3.5, 21], "900 K": [0.026, 0.26, 2.5, 17]}}, "fermi_level_below_the_valence_band_top_eV": {"300 K": [-0.08, -0.02, 0.06, 0.2], "600 K": [-0.24, -0.12, 0.0, 0.18], "900 K": [-0.44, -0.26, -0.07, 0.14]}, "conductivity_mass_in_electron_masses": {"300 K": [0.93, 0.96, 1.1, 2.1], "600 K": [1.4, 1.4, 1.6, 2.5], "900 K": [2.0, 2.0, 2.1, 3.0]}, "seebeck_mass_in_electron_masses": {"300 K": [1.0, 1.0, 1.2, 1.5], "600 K": [1.3, 1.3, 1.4, 1.6], "900 K": [1.5, 1.5, 1.5, 1.6]}, "highest_power_factor_over_relaxation_time_1e10_W_per_m_K2_s": {"300 K": 4.8, "600 K": 12, "900 K": 17}, "doping_at_that_power_factor_per_cm3": {"300 K": 2e+20, "600 K": 3e+20, "900 K": 5e+20}, "seebeck_coefficient_at_that_power_factor_microvolt_per_K": {"300 K": 104, "600 K": 154, "900 K": 170}, "gap_of_these_bands_eV": 2.4}, "ground_state": {"method": "r²SCAN", "program": "dft", "energy_above_hull_meV_per_atom": 1, "magnetic_order": "none"}, "notes_on_the_results": {"notes": ["The bands have a gap of 2.40 eV, against a gap of 2.42 eV without spin–orbit coupling. r²SCAN puts empty f bands too low and filled ones too high, so these results would be unreliable if the narrow f bands of La lay near a band edge, which this calculation doesn't tell.", "Within 0.3 eV of their top, the valence bands have maxima at Γ (one valley), at Γ (one valley, 0.10 eV lower) and at Γ (one valley, 0.22 eV lower).", "The sums count the calculated bands' states within 1.2 eV of the band edges, with BoltzTraP2's limit on the Fermi function's argument (fd._FD_XMAX) set to 60. For the second set, our script finds the mean squared velocity at each energy in bins of 0.005 meV, on up to eight randomly shifted k-meshes.", "BoltzTraP2 interpolated the bands from 590 k-points that symmetry leaves distinct, and misses further points near the edges by about 1 meV. The crystal's lattice planes lie up to 8.9 Å apart, so each k-point near a band edge was put on a line of 16 across the zone, at right angles to those planes. As a check, the sums were repeated with lines of half as many, with other random shifts. That changes the given tables of Seebeck coefficients and conductivities by 2% or less, with a coefficient's size taken as at least 86 μV/K and at most 500."]}, "run_times": {"this_property": ["r²SCAN+SOC single point with band energies, 3 runs (23 atoms, 24 k-points): from 31 s (bands at 22 k-points) to 1.9 min (bands at 127 k-points) on 16 vCPUs (AMD EPYC), summing to 3.0 min.", "r²SCAN+SOC single point with band energies, 3 runs (23 atoms, 24 k-points, bands at 155 k-points): 4.3 to 9.4 min each on 16 vCPUs (Intel Xeon), summing to 18 min.", "BoltzTraP2, band interpolation and Boltzmann transport, 2 runs (23 atoms, 68 bands): 39 s (590 irreducible k-points) and 92 s (246 irreducible k-points) on 4 vCPUs (AMD EPYC).", "BoltzTraP2, band interpolation and search for valleys (23 atoms, 68 bands, 131 irreducible k-points): 2 s on 4 vCPUs (Intel Xeon).", "Together these used 5.8 vCPU-hours."]}}